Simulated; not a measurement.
{"formula": "Rb2LaPrO4", "space_group": "P2/m", "property": "effective masses", "method": {"name": "r²SCAN without spin–orbit coupling or phonons, as the bare bands' conductivity masses, averaged over each edge's carriers at 300 K", "program": "Our DFT code and BoltzTraP2 26.3.1", "known_error": "We have no test with 4f electrons in the core, and in our tests against HSE06 with spin–orbit coupling, r²SCAN's mean masses were 8% off for the electrons of 12 semiconductors and 13% off for the holes of nine, which were mostly too light."}, "notes": ["A carrier's mass is the harmonic mean over directions.", "The distance to the next band is the least at one k-point, among the states within 0.1 eV of the edge.", "Real 4f levels, which are left out, can lie within the gap, and then take the place of a band edge.", "Coordinates of k are in the reciprocal axes of the conventional cell.", "The remaining notes are on the crystal's structure and ground state.", "Pr is calculated as trivalent, with its 4f electrons held in the core, so their moment and levels are left out. Its PAW file is pslibrary's, regenerated with an added f projector that was set by agreement with VASP.", "Pr's filled 4f level can really lie above the anions' bands, and narrow the gap greatly.", "The gap in r²SCAN is usually too narrow, unless a real 4f level lies inside it."], "values": {"electron_mass_mₑ": 0.69, "electron_masses_by_direction_mₑ": {"at 2° from c": 0.64, "at 2° from the normal to the bc plane": 0.72, "along b": 0.73}, "electron_density_of_states_mass_mₑ": 0.94, "effective_density_of_conduction_states_at_300_K_per_cm3": 2.3e+19, "conduction_bottom_at": "zone-boundary point k = (0.5, 0.5, −0.5)", "distance_to_the_next_conduction_band_eV": 0.05, "hole_mass_mₑ": 1.7, "hole_masses_by_direction_mₑ": {"at 3° from a": 1.1, "along b": 1.8, "at 3° from the normal to the ab plane": 3.7}, "hole_density_of_states_mass_mₑ": 1.8, "effective_density_of_valence_states_at_300_K_per_cm3": 6.2e+19, "valence_top_at": "zone-boundary point k = (0.5, 0.5, −0.5)", "distance_to_the_next_valence_band_eV": 0.05}, "structure": {"cell": {"a": 6.428, "b": 3.711, "c": 6.897, "beta": 108.1}, "sites": [["Rb", "1a", 0, 0, 0], ["Rb", "1e", 0.5, 0.5, 0], ["La", "1f", 0, 0.5, 0.5], ["Pr", "1g", 0.5, 0, 0.5], ["O", "2m", 0.2293, 0, 0.6827], ["O", "2n", 0.2737, 0.5, 0.3162]], "relaxed_in": "r²SCAN", "starting_structure": "a calculated one from the Alexandria database"}, "ground_state": {"method": "r²SCAN", "program": "our DFT code", "energy_above_hull_meV_per_atom": 0, "magnetic_order_without_4f_moments": "none"}, "run_times": {"this_property": ["Our DFT code, r²SCAN single point with band energies (8 atoms, 54 k-points, bands at 100 k-points): 11 s on 4 vCPUs (Intel Xeon).", "Our DFT code, r²SCAN single point with band energies, 4 runs (8 atoms, 54 k-points): from 7 s (bands at 271 k-points) to 11 s (bands at 320 k-points) on 16 vCPUs (Intel Xeon), summing to 36 s.", "BoltzTraP2, band interpolation and Boltzmann transport (8 atoms, 8 bands, 602 irreducible k-points): 8 s on 4 vCPUs (AMD EPYC).", "Together these used 11 vCPU-minutes."]}}